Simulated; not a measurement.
{"formula": "Sc3Pd5", "space_group": "Cmmm", "property": "plasma frequency and Fermi velocity", "method": {"name": "r²SCAN", "program": "The DFT code and BoltzTraP2 26.3.1", "known_error": "In our tests on 28 metals, its plasma frequencies missed the measured ones by 13% in the median and were mostly too high, most of all in the magnets Fe and FeSn, at 1.7 and 2.6 times the measured."}, "notes": ["BoltzTraP2 interpolated the bands from 258 irreducible k-points. The sums over the Fermi surface are at 300 K, without spin–orbit coupling. The plasma frequency is Drude's, unscreened. All electrons are taken to have one mean free path λ, which isn't calculated. Correlations that make electrons heavier are left out."], "caution": "The crystal's structure or ground state is in some doubt; see the notes after the results.", "values": {"plasma_frequency_eV": 3.57, "rms_fermi_velocity_1e5_m_per_s": 4.04, "resistivity_times_mean_free_path_1e-16_ohm_m2": 17.0, "lowest_plasma_frequency_eV": 3.33, "highest_plasma_frequency_eV": 3.93, "resistivity_times_mean_free_path_along_best_axis_1e-16_ohm_m2": 14.1, "resistivity_times_mean_free_path_along_worst_axis_1e-16_ohm_m2": 19.7}, "structure": {"cell": {"a": 7.218, "b": 8.481, "c": 4.382}, "sites": [["Sc", "2a", 0, 0, 0], ["Sc", "4j", 0, 0.2922, 0.5], ["Pd", "2b", 0.5, 0, 0], ["Pd", "4e", 0.25, 0.25, 0], ["Pd", "4h", 0.2115, 0, 0.5]], "relaxed_in": "r²SCAN", "starting_structure": "a calculated one from the Open Quantum Materials Database"}, "ground_state": {"method": "r²SCAN", "program": "dft", "energy_above_hull_meV_per_atom": 22, "magnetic_order": "none"}, "notes_on_the_results": {"notes": ["The plasma frequency is 3.93 eV along c, 3.40 along b and 3.33 along a, with a root mean square of 3.57. On their own k-mesh, these sums have 0.50 states per eV and atom at the Fermi level.", "The resistivity times λ is 14.1 × 10⁻¹⁶ Ω m² along c, 18.4 along b and 19.7 along a, with a harmonic mean of 17.0.", "The remaining notes are on the crystal's structure and ground state.", "The crystal lies 22 meV per atom above another structure of this formula, one from OQMD in space group Cmcm."]}, "run_times": {"this_property": ["r²SCAN single point with band energies (8 atoms, 336 k-points, bands at 112 k-points): 10 s on 4 vCPUs (AMD EPYC).", "r²SCAN single point with band energies, 2 runs (8 atoms, 336 k-points): 11 s (bands at 258 k-points) and 12 s (bands at 320 k-points) on 16 vCPUs (AMD EPYC).", "BoltzTraP2, band interpolation and Boltzmann transport, 2 runs (8 atoms, 6 bands): 3 s (112 irreducible k-points) and 3 s (258 irreducible k-points) on 4 vCPUs (AMD EPYC).", "Together these used 7.2 vCPU-minutes."]}}